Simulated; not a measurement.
{"formula": "NaSmP2S6", "space_group": "P2_1/c", "property": "the band gap in LAK, TASK, mTASK or HLE17, semilocal stand-ins for a hybrid", "method": {"name": "a meta-GGA made for gaps, starting from the crystal as relaxed in r²SCAN", "program": "VASP 6.6.1", "settings": {"functional": "HLE17"}, "run_in": "HLE17", "in_general": "Each meta-GGA is self-consistent on the ground state's structure and magnetic order, without spin–orbit coupling. Against measured gaps, our mean signed errors for s–p semiconductors and for insulators over 4.5 eV were: TASK +0.1 and −0.5 eV, mTASK +0.4 and +0.5, LAK −0.2 and −2.4, HLE17 −0.3 and −1.7, and r²SCAN −0.6 and −2.5. All were low for oxides with empty d shells, and TASK averaged −0.7 in oxides and fluorides. VASP gives the levels, and our own scripts find the band edges. Any check in GPAW calls Libxc through a wrapper of our own for LAK and HLE17, and makes some of its PAW files afresh.", "caveats": ["HLE17's authors scaled its exchange and correlation empirically, partly to match semiconductors' measured band gaps, and this crystal may have been among those used.", "Our PAW files hold the 4f electrons of Sm in the core, as those of a trivalent ion, so its 4f moments and levels are left out unless a method treats that shell by name."]}, "structure": {"cell": {"a": 11.722, "b": 7.356, "c": 11.123, "beta": 111.6}, "sites": [["Na", "4e", 0.1425, 0.1114, 0.3764], ["Sm", "4e", 0.3473, 0.611, 0.5898], ["P", "4e", 0.1926, 0.6147, 0.2456], ["P", "4e", 0.3243, 0.1031, 0.7484], ["S", "4e", 0.0869, 0.5056, 0.3316], ["S", "4e", 0.1215, 0.6991, 0.0607], ["S", "4e", 0.2189, 0.2037, 0.131], ["S", "4e", 0.3049, 0.6863, 0.8523], ["S", "4e", 0.4065, 0.1866, 0.9348], ["S", "4e", 0.4492, 0.5207, 0.1868]], "relaxed_in": "r²SCAN", "starting_structure": "a measured one from the Crystallography Open Database"}, "values": {"band_gap_in_HLE17_in_eV": 3.17, "excess_of_the_least_direct_gap_over_the_band_gap_in_HLE17_in_eV": 0.04}, "notes_on_the_results": {"notes": ["Band gap in HLE17, by VASP, on the structure that r²SCAN gave: 3.17 eV, indirect, from a point near k = (0.35, 0.24, −0.37) to Γ. The least direct gap is 3.22 eV, at Γ. Here k is in the reciprocal axes of the conventional cell.", "Band gap in r²SCAN itself, by our DFT code in the ground state: 3.15 eV, indirect, from a point near k = (0.3, 0.3, −0.36) to a point near k = (0.04, 0, −0.4)."]}, "run_times": {"this_calculation": ["VASP, HLE17 ground state and band-edge search (40 atoms, 12 k-points): 57 min on 16 vCPUs (AMD EPYC)."]}}